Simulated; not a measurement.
{"material": "amorphous Zn₀.₆Y₀.₄O₁.₂ on AlGaAs₂", "family": "amorphous insulators on silicon, germanium and other cubic channels", "design": {"channel": "AlGaAs2", "host": "Zn", "guest": "Y", "share": 0.4, "nitrogen": 0}, "what": "one cell of amorphous Zn₀.₆Y₀.₄O₁.₂", "formula": "Y22Zn33O66", "method": "Quenched from the melt with the learned potential PET-MAD, which also gave the vibrations, and relaxed with its cell in r²SCAN (our DFT code). The gap with vibrations is from one snapshot, so its difference from the gap at rest is noisy. A gap is at Γ. It passes over one filled level for every 20 anions, and up to as many empty ones that are spread over fewer than ten atoms. The optical permittivity is from r²SCAN in VASP.", "check_against_measurements": {"summary": "This method failed its check, against internal photoemission from one group on 12 channels and photoemission from seven groups on silicon. Between channels, a change in the insulator's conduction edge over the channel's valence edge was 0.68 eV off (root mean square), where 0.5 was allowed and predicting no change gives 0.70. A change of insulator was 0.69 eV off for electrons, against 0.64, and 0.87 for holes, against 0.92. Without silica, both were about twice as far off as predicting no change. Against internal photoemission, the conduction edges of insulators other than silica lay 0.5 eV too low on silicon, on average, and 0.5 eV too high on germanium. Barriers for holes were 0.7 eV too high on average, and Al₂O₃'s and HfO₂'s on silicon 0.9 to 2.3 eV too high. Nine of the alloy channels weren't compared, SiGe among them. The channel's gap, which the barrier for electrons subtracts, is unchecked, as are the density, the permittivity and the bonds.", "properties": {}}, "caveats": ["By our own rule, a cell is partly crystallised if its cations' strongest Bragg peak is over half a perfect crystal's. Glassy ones have 0.15 to 0.4 of it, and some lie between.", "The hybrid's gaps of these glasses can miss those of real films by about 2 eV either way. Silica's is 9.9 eV against a measured 8.9 (Afanas'ev and Stesmans, 2000)."], "quench_ps": 14.1, "partly_crystallised": false, "density_g_cm3": 5.255, "optical_permittivity_zz": 3.908, "gap_ev": {"r2scan": 2.415, "hse06": 3.527, "dielectric_dependent_pbe0": 4.311, "dielectric_dependent_pbe0_with_vibrations": 4.148}, "cations": {"Y": {"anions_around": 6.091, "median_bond_angstrom": 2.295}, "Zn": {"anions_around": 3.97, "median_bond_angstrom": 1.979}}, "largest_force_left_ev_angstrom": 0.032, "structure_from_learned_potential": {"lattice_angstrom": [[11.79, 0.0, 0.0], [0.0, 11.79, 0.0], [0.0, 0.0, 11.79]], "sites_fractional": [["O", 0.4842, 0.7335, 0.1838], ["Y", 0.402, 0.6284, 0.3225], ["O", 0.7817, 0.4767, 0.8188], ["O", 0.4349, 0.0102, 0.0885], ["Y", 0.9922, 0.713, 0.636], ["O", 0.0625, 0.3825, 0.8172], ["Y", 0.4033, 0.4297, 0.8506], ["Zn", 0.6383, 0.9252, 0.9247], ["O", 0.451, 0.2318, 0.9091], ["Y", 0.4449, 0.7223, 0.7972], ["Zn", 0.1735, 0.8894, 0.7947], ["O", 0.6944, 0.2688, 0.9597], ["O", 0.896, 0.6233, 0.9597], ["Zn", 0.2069, 0.6579, 0.7606], ["O", 0.145, 0.2246, 0.259], ["O", 0.3645, 0.7837, 0.4326], ["O", 0.4335, 0.2532, 0.4653], ["O", 0.1806, 0.1966, 0.9994], ["Zn", 0.3179, 0.9052, 0.0205], ["Zn", 0.6959, 0.906, 0.3516], ["O", 0.6074, 0.6789, 0.7022], ["O", 0.7021, 0.5949, 0.0883], ["O", 0.5652, 0.1539, 0.6219], ["O", 0.323, 0.0414, 0.3228], ["O", 0.5841, 0.6755, 0.3944], ["Y", 0.461, 0.0599, 0.4701], ["Zn", 0.0204, 0.3036, 0.1805], ["Zn", 0.2995, 0.1667, 0.8905], ["Y", 0.833, 0.4316, 0.3926], ["Y", 0.5464, 0.1675, 0.0647], ["Zn", 0.6427, 0.4637, 0.1559], ["Zn", 0.3159, 0.3077, 0.5619], ["O", 0.9748, 0.7632, 0.4572], ["Y", 0.9337, 0.7981, 0.9135], ["Zn", 0.4798, 0.2101, 0.7483], ["Zn", 0.338, 0.4174, 0.1398], ["O", 0.0996, 0.9495, 0.3715], ["Zn", 0.4509, 0.6667, 0.0453], ["O", 0.7526, 0.8366, 0.4897], ["Zn", 0.6605, 0.683, 0.234], ["O", 0.2799, 0.4348, 0.99], ["O", 0.9733, 0.5477, 0.7033], ["O", 0.6854, 0.8404, 0.1942], ["Zn", 0.5305, 0.8992, 0.175], ["O", 0.8541, 0.2442, 0.4007], ["Zn", 0.8383, 0.4618, 0.6565], ["O", 0.79, 0.5614, 0.5351], ["Y", 0.0336, 0.0702, 0.0148], ["O", 0.6897, 0.0319, 0.0407], ["Y", 0.0862, 0.8479, 0.2094], ["Zn", 0.9539, 0.5055, 0.866], ["Zn", 0.3355, 0.8805, 0.2988], ["O", 0.5299, 0.8912, 0.8124], ["O", 0.1833, 0.2095, 0.4933], ["O", 0.1717, 0.673, 0.5867], ["Zn", 0.8376, 0.308, 0.0388], ["Y", 0.2785, 0.1308, 0.1625], ["O", 0.1862, 0.9701, 0.1005], ["O", 0.4045, 0.2653, 0.1614], ["O", 0.8779, 0.8327, 0.7214], ["O", 0.2453, 0.7533, 0.242], ["O", 0.9815, 0.3976, 0.0389], ["O", 0.949, 0.9046, 0.079], ["Y", 0.217, 0.8457, 0.5297], ["Zn", 0.1718, 0.0945, 0.3824], ["O", 0.5478, 0.3763, 0.7195], ["O", 0.2107, 0.4307, 0.5549], ["O", 0.085, 0.7382, 0.8128], ["Zn", 0.135, 0.3585, 0.9645], ["Zn", 0.8014, 0.9311, 0.1332], ["O", 0.0211, 0.1769, 0.6735], ["Y", 0.6878, 0.8536, 0.6861], ["Zn", 0.0809, 0.4309, 0.6536], ["Y", 0.5997, 0.5664, 0.5441], ["O", 0.5338, 0.9415, 0.3417], ["O", 0.4256, 0.53, 0.4832], ["O", 0.2837, 0.025, 0.8118], ["O", 0.7396, 0.7994, 0.9039], ["Zn", 0.2981, 0.5692, 0.5705], ["O", 0.3352, 0.5653, 0.7432], ["O", 0.9944, 0.4372, 0.2792], ["Y", 0.8964, 0.5532, 0.14], ["Zn", 0.7596, 0.12, 0.9148], ["O", 0.3167, 0.0075, 0.5679], ["Y", 0.9253, 0.9412, 0.4567], ["Zn", 0.5267, 0.8131, 0.4641], ["O", 0.9187, 0.1814, 0.1259], ["O", 0.0833, 0.943, 0.6276], ["O", 0.5376, 0.9206, 0.5841], ["Zn", 0.8246, 0.6954, 0.4306], ["O", 0.6393, 0.3976, 0.4452], ["O", 0.9165, 0.1501, 0.8892], ["O", 0.8003, 0.287, 0.6868], ["O", 0.491, 0.4826, 0.2088], ["O", 0.0434, 0.956, 0.8722], ["O", 0.8009, 0.6031, 0.2983], ["O", 0.8316, 0.992, 0.2995], ["O", 0.7722, 0.3749, 0.1901], ["Y", 0.5096, 0.3273, 0.3172], ["Y", 0.1918, 0.1144, 0.6566], ["Y", 0.1269, 0.3692, 0.3959], ["Zn", 0.1565, 0.5996, 0.2207], ["O", 0.978, 0.3884, 0.5219], ["O", 0.304, 0.8133, 0.7088], ["O", 0.033, 0.6749, 0.1663], ["O", 0.8444, 0.0623, 0.5695], ["O", 0.3164, 0.2566, 0.7225], ["O", 0.2555, 0.4891, 0.2735], ["O", 0.5078, 0.5761, 0.9213], ["Y", 0.7023, 0.6194, 0.9055], ["Y", 0.9321, 0.0183, 0.7356], ["O", 0.7357, 0.0249, 0.7816], ["Zn", 0.9198, 0.2265, 0.5486], ["Y", 0.7884, 0.1699, 0.2582], ["Zn", 0.5749, 0.3097, 0.5639], ["Zn", 0.7221, 0.1322, 0.6518], ["Zn", 0.6872, 0.3448, 0.8088], ["Zn", 0.9454, 0.2727, 0.7859], ["Zn", 0.4094, 0.9509, 0.7084], ["O", 0.6062, 0.1917, 0.2419], ["O", 0.3541, 0.7667, 0.9564]]}, "structure_after_r2scan": {"lattice_angstrom": [[11.831, 0.344, -0.031], [0.344, 11.87, -0.107], [-0.031, -0.107, 11.643]], "sites_fractional": [["O", 0.4551, 0.772, 0.1844], ["Y", 0.3995, 0.632, 0.3153], ["O", 0.783, 0.4784, 0.8092], ["O", 0.4419, 0.0264, 0.0846], ["Y", 0.0068, 0.7199, 0.6332], ["O", 0.0535, 0.3727, 0.816], ["Y", 0.4143, 0.443, 0.8676], ["Zn", 0.6411, 0.9321, 0.9259], ["O", 0.4497, 0.2464, 0.9137], ["Y", 0.446, 0.7231, 0.7898], ["Zn", 0.1963, 0.8625, 0.8312], ["O", 0.694, 0.2767, 0.9605], ["O", 0.8934, 0.6233, 0.9587], ["Zn", 0.211, 0.6434, 0.7548], ["O", 0.1427, 0.2206, 0.2667], ["O", 0.3754, 0.7908, 0.4263], ["O", 0.4285, 0.254, 0.4656], ["O", 0.1792, 0.1981, 0.002], ["Zn", 0.3331, 0.9436, 0.9896], ["Zn", 0.7074, 0.91, 0.3525], ["O", 0.6096, 0.6766, 0.7013], ["O", 0.7015, 0.5938, 0.0892], ["O", 0.5601, 0.1546, 0.6223], ["O", 0.322, 0.0314, 0.3222], ["O", 0.5819, 0.6724, 0.382], ["Y", 0.4544, 0.0598, 0.4733], ["Zn", 0.0165, 0.2993, 0.1845], ["Zn", 0.3011, 0.181, 0.8917], ["Y", 0.8294, 0.4284, 0.3876], ["Y", 0.5457, 0.1801, 0.069], ["Zn", 0.6403, 0.4659, 0.1548], ["Zn", 0.3049, 0.2861, 0.568], ["O", 0.9746, 0.7555, 0.4534], ["Y", 0.9366, 0.7921, 0.9114], ["Zn", 0.479, 0.2145, 0.7527], ["Zn", 0.324, 0.418, 0.1406], ["O", 0.1011, 0.9448, 0.3623], ["Zn", 0.4304, 0.7005, 0.0436], ["O", 0.749, 0.8327, 0.4926], ["Zn", 0.6701, 0.6858, 0.2353], ["O", 0.271, 0.4375, 0.9862], ["O", 0.9807, 0.5578, 0.704], ["O", 0.6874, 0.8397, 0.19], ["Zn", 0.5359, 0.9177, 0.1782], ["O", 0.8739, 0.2421, 0.3921], ["Zn", 0.8492, 0.4737, 0.6516], ["O", 0.7841, 0.5603, 0.5286], ["Y", 0.04, 0.0684, 0.0104], ["O", 0.6911, 0.0384, 0.0434], ["Y", 0.0918, 0.8465, 0.1982], ["Zn", 0.9523, 0.5037, 0.8638], ["Zn", 0.3364, 0.8713, 0.28], ["O", 0.5295, 0.8851, 0.8211], ["O", 0.1764, 0.1983, 0.5038], ["O", 0.1849, 0.6698, 0.5815], ["Zn", 0.8362, 0.3093, 0.0406], ["Y", 0.2798, 0.1312, 0.1668], ["O", 0.1923, 0.9721, 0.1004], ["O", 0.3965, 0.2691, 0.1697], ["O", 0.8816, 0.8294, 0.7244], ["O", 0.2375, 0.7379, 0.2526], ["O", 0.9774, 0.3948, 0.0407], ["O", 0.9517, 0.9074, 0.0682], ["Y", 0.2263, 0.8421, 0.5265], ["Zn", 0.1689, 0.0869, 0.3844], ["O", 0.5415, 0.3757, 0.7272], ["O", 0.21, 0.4232, 0.56], ["O", 0.095, 0.729, 0.8202], ["Zn", 0.1308, 0.359, 0.9664], ["Zn", 0.8036, 0.9268, 0.1304], ["O", 0.0153, 0.1662, 0.6738], ["Y", 0.6885, 0.8493, 0.6879], ["Zn", 0.081, 0.4257, 0.659], ["Y", 0.5995, 0.5681, 0.5369], ["O", 0.5493, 0.956, 0.3457], ["O", 0.4305, 0.523, 0.4672], ["O", 0.298, 0.0223, 0.8356], ["O", 0.7422, 0.8, 0.9021], ["Zn", 0.3038, 0.5507, 0.5621], ["O", 0.3484, 0.5612, 0.7391], ["O", 0.9949, 0.4371, 0.2835], ["Y", 0.8995, 0.5534, 0.1405], ["Zn", 0.7576, 0.1229, 0.9161], ["O", 0.3131, 0.004, 0.5721], ["Y", 0.9362, 0.9363, 0.4546], ["Zn", 0.5359, 0.8188, 0.4545], ["O", 0.9206, 0.1811, 0.125], ["O", 0.0702, 0.9312, 0.6084], ["O", 0.5359, 0.9186, 0.588], ["Zn", 0.8287, 0.6922, 0.4344], ["O", 0.6397, 0.393, 0.4508], ["O", 0.9131, 0.1435, 0.8878], ["O", 0.7934, 0.2727, 0.6885], ["O", 0.4863, 0.4887, 0.1999], ["O", 0.0592, 0.9558, 0.8608], ["O", 0.8059, 0.602, 0.2991], ["O", 0.8354, 0.9887, 0.2942], ["O", 0.7744, 0.3783, 0.1936], ["Y", 0.4979, 0.3421, 0.324], ["Y", 0.1852, 0.0982, 0.6707], ["Y", 0.1194, 0.3597, 0.4039], ["Zn", 0.1467, 0.5963, 0.2346], ["O", 0.9682, 0.3859, 0.5346], ["O", 0.3056, 0.8168, 0.7046], ["O", 0.0281, 0.6759, 0.1645], ["O", 0.8404, 0.0578, 0.5638], ["O", 0.3099, 0.2335, 0.7251], ["O", 0.2521, 0.4836, 0.2816], ["O", 0.5028, 0.5969, 0.9304], ["Y", 0.703, 0.6252, 0.9055], ["Y", 0.9298, 0.0111, 0.7326], ["O", 0.7312, 0.0209, 0.7841], ["Zn", 0.9133, 0.2204, 0.5498], ["Y", 0.7906, 0.1686, 0.2566], ["Zn", 0.5679, 0.3103, 0.567], ["Zn", 0.7165, 0.1255, 0.6511], ["Zn", 0.6906, 0.3485, 0.804], ["Zn", 0.938, 0.2663, 0.7863], ["Zn", 0.4113, 0.9511, 0.7118], ["O", 0.6101, 0.2126, 0.2423], ["O", 0.3316, 0.7874, 0.9418]]}, "run_times": ["r²SCAN and HSE06 on the channel's crystal in our DFT code (8 atoms): 41 s on 16 vCPUs (AMD EPYC).", "melt, quench and vibrations of the glass with PET-MAD, 6 runs (121 atoms): 2,053 to 3,051 s each on 4 vCPUs (AMD EPYC).", "r²SCAN relaxation of the glass in our DFT code, 6 runs (121 atoms): 161 to 612 s each on 16 vCPUs (AMD EPYC).", "levels of the glass in our DFT code, once with HSE06 and twice with dielectric-dependent PBE0, 6 runs (121 atoms): 383 to 697 s each on 16 vCPUs (AMD EPYC, Intel Xeon).", "melt and quench of the insulator on the channel with PET-MAD, 10 runs (254 atoms): 945 to 2,934 s each on 16 vCPUs (AMD EPYC, Intel Xeon).", "r²SCAN relaxation of the stack in our DFT code, 10 runs (254 atoms): 302 to 843 s each on 16 vCPUs (Intel Xeon)."]}